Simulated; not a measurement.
{"material": "amorphous Hf₅₂Nb₂₀La₁₄Ti₁₄ oxide", "family": "optical oxide films and glasses", "design": {"base": "Hf", "second": "Nb", "second_percent": 20, "third": "La", "third_percent": 14, "fourth": "Ti", "fourth_percent": 14}, "nominal_atomic_percent": {"Hf": 17.16, "La": 4.62, "Nb": 6.6, "O": 67.0, "Ti": 4.62}, "method": "One cell of this glass, which learned potentials quenched from the melt and DFT then relaxed. One cell's values scatter about the glass's. Springs kept the hot anions from pairing. So fast a quench leaves more disorder than a real glass has, and the composition may really crystallise or unmix. VASP then calculated the cells in r²SCAN+rVV10 at one k-point, without spin. A cell counts as relaxed if no force is over 0.15 eV/Å. A learned potential proposes how the ions follow a strain or a field, and directions in which it slides are pinned. That can leave one cell's modulus a fifth too high. The moduli are Voigt's averages, an upper bound. Neighbours are counted within 1.32 times the cation's usual distance to its three nearest anions, and their means are over the cations. The mean bond length averages each kind of bond's median. The formation energy is from the elements' crystals and molecules, whose runs had their own cutoff and k-meshes, with no correction. The electrons' responses are plain r²SCAN's. The spectrum is of independent electrons on a finer mesh, with the empty bands raised by HSE06's shift. Tauc's line is fitted where α is 30,000 to 200,000 per cm, and no gap is given where it ends well below the cells' lowest transitions. The index is at 633 nm, from ε∞ in a finite field, with that spectrum's dispersion.", "check_against_measurements": {"summary": "Against measurements on dense films and bulk glasses of oxides and oxynitrides, this method's mean error, and its root-mean-square error in a change, were: density 1% low and 5% (45 cases); Young's modulus 18% low and 21% (29 cases); index 1% high and 3% (34 cases); dielectric constant κ 3% low and 37% (76 cases); Tauc gap 13% low and 23% (31 cases, and 1 with no value). Over amorphous materials of all sorts, they were 1% high and 2% for 50 bond lengths, and 1% high and 13% for 53 coordination numbers. No formation energy or thermal conductivity was compared.", "properties": {"density": {"bar": "met", "least_change_taken_as_resolved": "12%"}, "Young's modulus": {"bar": "missed, with an error in a change of 21% (23% among films), against a bar of 11% and 64% for predicting no change", "least_change_taken_as_resolved": "26%"}, "refractive index": {"bar": "missed, with an error in a change of 4.1% among films, against a bar of 3.5% and 19% for predicting no change", "least_change_taken_as_resolved": "7%"}, "dielectric constant κ": {"bar": "missed, with an error in a change of 37% (45% among films), against a bar of 15% and 90% for predicting no change", "least_change_taken_as_resolved": "57%"}, "Tauc gap": {"bar": "missed, with an error in a change of 23%, against a bar of 9% and 39% for predicting no change", "least_change_taken_as_resolved": "26%"}, "mean bond length": {"bar": "missed, with an error in a change of 2.7% among films, against a bar of 2% and 22% for predicting no change", "least_change_taken_as_resolved": "4%"}, "mean coordination number": {"bar": "missed, with an error in a change of 13% (15% among films), against a bar of 10% and 69% for predicting no change", "least_change_taken_as_resolved": "17%"}}}, "atoms_in_the_cell": {"Hf": 17, "La": 4, "Nb": 6, "O": 65, "Ti": 5}, "density_g_per_cm3": 6.974, "youngs_modulus_gpa": 111.637, "mean_coordination": 6.188, "mean_bond_length_angstrom": 2.115, "formation_energy_ev_per_atom": -3.504, "static_dielectric_constant": 18.661, "refractive_index": 2.102, "tauc_gap_ev": 4.462, "bulk_modulus_gpa": 105.31, "shear_modulus_gpa": 42.18, "electronic_dielectric_constant": 4.257, "hse06_gap_between_levels_at_gamma_ev": 4.362, "failures": [], "structure_from_the_learned_potential": {"cubic_cell_side_angstrom": 10.909, "positions_angstrom": {"Hf": [[0.199, 8.316, 10.857], [8.18, 3.225, 2.256], [0.656, 6.336, 5.412], [10.556, 0.213, 0.982], [5.991, 0.873, 9.338], [2.693, 10.316, 5.861], [9.505, 1.078, 7.909], [9.916, 5.617, 8.093], [4.618, 2.326, 6.958], [0.091, 6.316, 2.278], [10.165, 3.044, 10.438], [0.538, 8.522, 7.634], [7.111, 3.913, 8.721], [7.9, 6.024, 0.37], [1.397, 2.977, 6.22], [8.478, 9.169, 9.175], [8.773, 4.639, 5.149]], "La": [[2.093, 0.922, 9.34], [3.586, 5.536, 7.337], [2.715, 4.493, 3.246], [5.721, 10.22, 3.795]], "Nb": [[5.836, 8.661, 0.298], [6.311, 6.352, 3.307], [5.129, 3.365, 0.392], [5.488, 2.812, 4.041], [0.205, 9.375, 3.833], [5.438, 8.399, 7.488]], "O": [[6.754, 2.506, 10.268], [8.757, 4.132, 0.503], [6.089, 4.861, 10.523], [4.277, 0.793, 8.233], [9.768, 8.319, 4.406], [1.341, 0.813, 2.041], [3.878, 2.222, 3.057], [1.46, 2.693, 4.194], [9.798, 7.133, 6.584], [4.202, 7.616, 8.694], [0.415, 8.65, 2.12], [3.376, 10.484, 3.882], [1.834, 10.08, 7.646], [4.986, 5.106, 3.205], [10.08, 7.702, 9.119], [1.545, 6.773, 0.557], [3.473, 4.201, 0.846], [7.386, 7.83, 10.282], [9.074, 2.95, 8.743], [1.113, 10.138, 10.86], [2.881, 1.373, 5.932], [5.368, 6.938, 6.481], [4.473, 3.707, 5.307], [4.044, 8.17, 0.469], [7.588, 9.506, 4.985], [0.791, 4.587, 1.625], [2.1, 4.938, 5.533], [8.167, 4.724, 7.016], [1.374, 2.889, 10.551], [0.447, 1.744, 7.48], [10.613, 4.467, 6.357], [6.157, 10.031, 1.39], [8.932, 1.125, 5.981], [9.912, 9.906, 7.788], [6.537, 1.996, 7.756], [7.428, 8.426, 7.469], [6.127, 3.012, 1.964], [9.427, 2.957, 3.927], [1.572, 6.663, 3.587], [0.109, 4.855, 9.667], [1.007, 0.018, 4.69], [1.659, 8.213, 9.362], [10.166, 5.652, 4.016], [10.48, 1.079, 9.948], [9.87, 10.735, 3.112], [2.808, 3.257, 7.615], [7.1, 3.838, 4.325], [5.533, 1.393, 5.224], [7.959, 0.181, 9.054], [9.683, 6.915, 0.868], [1.129, 6.537, 7.426], [6.421, 7.09, 1.467], [2.908, 5.527, 9.641], [5.812, 9.646, 9.478], [5.48, 7.891, 3.742], [7.874, 5.308, 2.402], [5.282, 4.107, 7.932], [7.636, 6.499, 4.842], [4.406, 1.767, 10.613], [9.458, 9.602, 0.082], [4.589, 9.575, 6.303], [9.561, 1.97, 1.296], [7.436, 1.355, 3.345], [8.3, 5.57, 9.303], [1.221, 8.525, 5.558]], "Ti": [[8.26, 8.058, 5.668], [1.728, 4.639, 10.825], [2.95, 7.277, 10.181], [2.293, 1.142, 3.483], [9.0, 1.149, 4.215]]}}, "structure_relaxed_by_dft": {"cubic_cell_side_angstrom": 10.892, "positions_angstrom": {"Hf": [[0.201, 8.293, 10.837], [8.158, 3.235, 2.227], [0.683, 6.329, 5.409], [10.508, 0.207, 0.976], [5.986, 0.865, 9.319], [2.689, 10.287, 5.875], [9.479, 1.082, 7.907], [9.901, 5.596, 8.082], [4.622, 2.304, 6.934], [0.06, 6.31, 2.279], [10.141, 3.04, 10.429], [0.531, 8.511, 7.621], [7.112, 3.914, 8.707], [7.887, 6.025, 0.361], [1.389, 2.97, 6.217], [8.457, 9.151, 9.165], [8.766, 4.642, 5.136]], "La": [[2.094, 0.937, 9.319], [3.595, 5.501, 7.319], [2.692, 4.473, 3.235], [5.706, 10.215, 3.795]], "Nb": [[5.829, 8.649, 0.311], [6.305, 6.328, 3.312], [5.121, 3.364, 0.376], [5.48, 2.833, 4.026], [0.23, 9.382, 3.821], [5.436, 8.377, 7.473]], "O": [[6.746, 2.506, 10.257], [8.72, 4.128, 0.472], [6.084, 4.868, 10.517], [4.283, 0.755, 8.194], [9.76, 8.377, 4.442], [1.314, 0.748, 2.082], [3.873, 2.201, 3.047], [1.449, 2.673, 4.191], [9.803, 7.117, 6.568], [4.176, 7.614, 8.666], [0.394, 8.596, 2.117], [3.344, 10.434, 3.886], [1.808, 10.077, 7.644], [4.972, 5.079, 3.177], [10.059, 7.696, 9.096], [1.545, 6.747, 0.553], [3.457, 4.187, 0.84], [7.358, 7.803, 10.254], [9.064, 2.966, 8.719], [1.089, 10.129, 10.841], [2.878, 1.368, 5.909], [5.392, 6.901, 6.479], [4.479, 3.724, 5.318], [4.042, 8.146, 0.459], [7.543, 9.493, 5.006], [0.765, 4.579, 1.623], [2.105, 4.911, 5.526], [8.142, 4.715, 6.998], [1.358, 2.879, 10.553], [0.443, 1.747, 7.487], [10.604, 4.452, 6.348], [6.137, 10.042, 1.388], [8.94, 1.169, 5.956], [9.883, 9.9, 7.769], [6.545, 1.984, 7.739], [7.427, 8.401, 7.466], [6.111, 3.032, 1.955], [9.42, 2.988, 3.897], [1.574, 6.63, 3.568], [0.105, 4.845, 9.652], [0.99, 0.028, 4.716], [1.658, 8.204, 9.348], [10.147, 5.687, 4.034], [10.442, 1.08, 9.933], [9.85, 10.719, 3.094], [2.805, 3.224, 7.612], [7.086, 3.874, 4.296], [5.534, 1.4, 5.214], [7.956, 0.192, 9.061], [9.673, 6.897, 0.834], [1.142, 6.525, 7.422], [6.433, 7.1, 1.484], [2.904, 5.503, 9.617], [5.833, 9.614, 9.449], [5.468, 7.856, 3.754], [7.903, 5.319, 2.399], [5.267, 4.074, 7.948], [7.652, 6.502, 4.832], [4.399, 1.758, 10.573], [9.43, 9.575, 0.093], [4.584, 9.533, 6.265], [9.532, 1.975, 1.298], [7.424, 1.386, 3.353], [8.289, 5.575, 9.278], [1.253, 8.503, 5.551]], "Ti": [[8.262, 8.051, 5.673], [1.718, 4.636, 10.812], [2.944, 7.252, 10.152], [2.295, 1.125, 3.492], [9.011, 1.185, 4.193]]}}, "run_times": ["melt and quench on the learned potential PET-MAD-S 1.6 (with VASP's single points, to correct its pressure), 6 runs (97 to 103 atoms): 6,191 to 12,297 s each on 4 vCPUs (AMD EPYC).", "r²SCAN+rVV10 relaxation in VASP, 6 runs (97 to 103 atoms): 416 to 2,575 s each on 16 vCPUs (AMD EPYC, Intel Xeon).", "r²SCAN response to a field in VASP, 4 runs (97 to 103 atoms): 1,528 to 6,321 s each on 16 vCPUs (AMD EPYC, Intel Xeon).", "r²SCAN+rVV10 force constants in VASP, 4 runs (97 to 103 atoms): 929 to 1,795 s each on 16 vCPUs (AMD EPYC, Intel Xeon).", "r²SCAN+rVV10 elastic constants in VASP, 6 runs (97 to 103 atoms): 1,405 to 3,349 s each on 16 vCPUs (AMD EPYC, Intel Xeon).", "HSE06 levels in VASP, 4 runs (97 to 103 atoms): 373 to 429 s each on 16 vCPUs (AMD EPYC, Intel Xeon).", "r²SCAN optical spectrum in VASP, 4 runs (97 to 103 atoms): 687 to 1,454 s each on 16 vCPUs (AMD EPYC, Intel Xeon).", "r²SCAN response to a field in VASP (again, by damped steps, as the Born charges had missed their sum rule) (97 atoms): 2,744 s on 16 vCPUs (Intel Xeon)."]}